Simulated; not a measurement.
{"step": "IrCp(CO)2* → Ir(cyclo[CCHCHCHCH])(CO)2* + H*", "abbreviations": {"Cp": "cyclopentadienyl, C5H5"}, "face": "IrAl(110)", "about": "Part of a network of reactions for the thermal atomic layer deposition of IrAl on itself. The slab was cut from the crystal at rev-vdW-DF2's lattice (a = 3.006 Å), and is 6.5 Å thick, with its lowest 50% of atoms held and Al and Ir outermost. In rev-vdW-DF2 it had the lowest surface energy, by only 1 to 3%, of 8 endings of 5 low-index faces that aren't polar, each in its smallest cell, at chemical potentials midway between those of the film's equilibria with its two neighbouring solids. In rev-vdW-DF2's tests of this slab with Cl, CO and an adatom, a finer k-mesh than the energies' moved an energy of adsorption by up to 0.04 eV (2.2%), a wider cell (where the site was the same) by 0.02 eV (1.0%), and more held layers by 0.08 eV (4.1%), where the percentages are of those energies' mean size.", "method": "Plane-wave PAW DFT in our DFT code. rev-vdW-DF2 made the structures and vibrations, from starts that learned potentials proposed, and r²SCAN+rVV10, optB88-vdW and RPBE are single points on those structures. optB88-vdW is close kin to rev-vdW-DF2, so their agreement shows little, and RPBE has no dispersion, so it binds large fragments too weakly. A star marks what is adsorbed. Each fragment is alone in its cell on a clean face, where a film that grows is crowded and rough. Energies are electronic, with no zero-point energy unless they say so. The slab is Al56Ir56, with its lowest 56 atoms held, in a cell of 1.79 nm² by 25 Å, with a dipole correction. Its k-mesh is 2×2 shifted for structures and 2×2 shifted for energies, which are extrapolated from a Gaussian smearing of 0.2 eV. Each energy had a search for lower electronic states. rev-vdW-DF2's also tested for a magnet, and the other methods have spin only where it found one. Wavenumbers are with the slab held still, so by the reduced mass the stretch of a bond to one of its atoms is too low, by up to about half where that atom is much the lighter. Reactants and products are each at their lowest found, and apart, from runs that aren't among those timed here. For a metal complex that any cycle doses, a whole silane, H2, O2, O3 and N2O, that is only among the forms in which it lands from the gas. Free molecules and solids were relaxed in rev-vdW-DF2 too, in cells and meshes of their own, and each method has one cutoff for them and the slab. Atoms count as bonded within 1.22 times the sum of their covalent radii plus 0.1 Å, and hollows of different stacking aren't told apart.", "search": "The learned potential PET-MAD began 18 scans and 40 guesses with the bonds half made, and refined the lowest, which it also tried at 24 other places. Another learned potential climbed from 32 copies of the lowest tops. DFT tried 3 of the lowest paths, and a lower one may exist. Moves between sites and conformers are taken to be faster than the step. One calculator jumped between all these structures, which is the likely cause of any warning on its trajectory's energy.", "known_errors": ["Against 15 barriers of small molecules on Ru, Rh, Ir and NiAl, derived from measurements (three are those of functionals that match molecular beams, one of them RPBE), the mean absolute error was 0.41 eV (46% of the mean size) in rev-vdW-DF2, 0.50 (55%) in r²SCAN+rVV10, 0.35 (39%) in optB88-vdW and 0.16 (18%) in RPBE. On average rev-vdW-DF2 put the 7 from the gas 0.56 eV (77%) too low, the 5 splittings on the surface 0.29 eV (31%) too low and the 3 recombinations 0.28 eV (22%) too high. In rev-vdW-DF2, 29 differences between them of over 0.2 eV (0.87 on average) were 58% off, and 86% had the right sign. So rev-vdW-DF2 missed our pass mark (0.2 eV and 25%, with differences under 50% off and 85% right in sign). RPBE met it. Trends between faces are barely tested. No measured case had a halogen, a precursor or a large ligand, or was on Mo or a silicide.", "In all 26 whole reactions that were checked against tabulated enthalpies (of metal halides, carbonyls and RuO₄), all four methods put the way from the gaseous precursor to the film too far uphill, by a mean 1.6 to 1.9 eV a molecule (47% to 57% of the mean size). Their spread doesn't show this error, and how it's shared among the steps is unknown.", "A random 162 steps were searched again on PET-MAD alone, about three times as hard and from another seed. In rev-vdW-DF2 its top was over 0.1 eV lower (about 14% of a typical barrier) in 24, and that much higher in 11. Only 10 of the lower ones were converged saddles that lead to the products, and those were at most 0.5 eV lower.", "As a test of the program alone, VASP made r²SCAN+rVV10 single points on the same structures for 1099 steps of smaller fragments without spin. Its barriers differed from our DFT code's by a mean 0.004 eV (0.6% of their mean size), and by at most 0.03."], "outcome": "The top is a saddle that was converged on DFT's forces, with a negative curvature along its mode. DFT relaxations from its two sides gave the structures before and after it. Those could stop at 0.05 eV/Å, so either may be a shelf and no true minimum.", "top_above_the_reactants_eV": {"rev-vdW-DF2": 0.68, "r²SCAN+rVV10": 0.62, "optB88-vdW": 0.8, "RPBE": 0.9, "range": "0.28 eV, 37% of their mean size (0.18 eV without RPBE)"}, "top_above_the_free_molecule_eV": {"rev-vdW-DF2": -2.19, "r²SCAN+rVV10": -2.67, "optB88-vdW": -1.96, "RPBE": -0.33, "range": "2.34 eV, 131% of their mean size (0.71 eV without RPBE)", "signs": "agree"}, "reaction_energy_eV": {"rev-vdW-DF2": -0.27, "r²SCAN+rVV10": -0.24, "optB88-vdW": -0.22, "RPBE": -0.03, "range": "0.24 eV, 126% of their mean size (0.05 eV without RPBE)", "signs": "too near zero to tell"}, "rates": {"about": "By transition-state theory, at kT/h over the highest in free energy of the top and the two sides, with no tunnelling, diffusion or count of equivalent paths. Where two fragments meet, a constant is per site, and is to be multiplied by both coverages. The adsorbate's atoms vibrate harmonically on a rigid slab, with imaginary modes and those under 50 cm⁻¹ raised to that, which understates the entropy of what is loosely bound.", "°C": [200, 300, 400], "forward": {"rev-vdW-DF2_zero_point_change_to_the_top_eV": -0.17, "rev-vdW-DF2_prefactor_over_the_top_at_300_°C_per_s": "1.7e+12", "log10_rate_constant_per_s": {"rev-vdW-DF2": [6.7, 7.7, 8.4], "r²SCAN+rVV10": [7.3, 8.2, 8.9], "optB88-vdW": [5.5, 6.7, 7.6], "RPBE": [4.3, 5.7, 6.8], "range": [3.0, 2.5, 2.1], "range_without_RPBE": [1.8, 1.5, 1.3]}}, "backward": {"rev-vdW-DF2_zero_point_change_to_the_top_eV": 0.01, "rev-vdW-DF2_prefactor_over_the_top_at_300_°C_per_s": "3.9e+11", "log10_rate_constant_per_s": {"rev-vdW-DF2": [1.4, 3.2, 4.4], "r²SCAN+rVV10": [2.3, 3.9, 5.0], "optB88-vdW": [0.7, 2.5, 3.9], "RPBE": [1.6, 3.3, 4.5], "range": [1.6, 1.4, 1.1], "range_without_RPBE": [1.6, 1.4, 1.1]}}, "from_the_gas": {"about": "Of an ideal gas that is trapped at every collision, and then either leaves or takes this step, on 15 sites a nm².", "collisions_per_site_and_s_at_10_Pa": [4600.0, 4100.0, 3800.0], "log10_chance_per_collision": {"rev-vdW-DF2": [0.0, 0.0, 0.0], "r²SCAN+rVV10": [0.0, 0.0, 0.0], "optB88-vdW": [0.0, 0.0, 0.0], "RPBE": [-1.9, -2.6, -3.1], "range": [1.9, 2.6, 3.1], "range_without_RPBE": [0.0, 0.0, 0.0]}}}, "in_rev-vdW-DF2": {"apart": {"IrCp(CO)2*": "Ir to 1 Al and 2 Ir; C to 1 Ir (×2)", "Ir(cyclo[CCHCHCHCH])(CO)2*": "Ir to 2 Al and 2 Ir; C to 1 Ir (×4); C to 1 Al", "H*": "H to 1 Ir"}, "along_the_path": {"before": {"eV_against_the_top_on_the_structures_mesh": -0.69, "parting_C4–H5_Å": 1.09, "bonded": "Ir to 1 Al and 2 Ir; C to 1 Ir (×2)"}, "top": {"eV_against_the_top_on_the_structures_mesh": 0.0, "parting_C4–H5_Å": 1.33, "bonded": "Ir to 1 Al and 2 Ir; C to 1 Ir (×3); H to 1 Ir"}, "after": {"eV_against_the_top_on_the_structures_mesh": -0.55, "parting_C4–H5_Å": 2.34, "bonded": "Ir to 1 Al and 2 Ir; C to 1 Al and 1 Ir; H to 1 Ir; C to 1 Ir (×2)"}}, "at_the_top": {"bonds_to_the_slab_Å": {"Ir1–Al(s)": [2.48], "Ir1–Ir(s)": [2.73, 2.85], "C4–Ir(s)": [2.23], "H5–Ir(s)": [1.73], "C12–Ir(s)": [2.0], "C14–Ir(s)": [2.04]}, "own_bonds_Å": {"Ir1–C2": 2.26, "Ir1–C4": 2.44, "C2–C4": 1.46, "C4–H5": 1.33, "Ir1–C6": 2.37, "C4–C6": 1.45, "Ir1–C8": 2.25, "C6–C8": 1.44, "Ir1–C10": 2.22, "C2–C10": 1.44, "C8–C10": 1.43, "Ir1–C12": 2.05, "C12–O13": 1.19, "Ir1–C14": 2.07, "C14–O15": 1.19}, "bader_charge_e": -0.77, "bader_charges_e": {"Ir1": 0.07, "C2": -0.11, "C4": -0.2, "C6": -0.09, "C8": -0.09, "C10": -0.08, "C12": 0.76, "O13": -1.11, "C14": 0.78, "O15": -1.1}, "work_function_eV": {"clean": 5.18, "with_it": 4.72}, "d_band_centre_of_the_bonded_atoms_when_clean_eV": -1.7, "largest_move_of_a_slab_atom_Å": 0.25, "wavenumbers_cm-1": "323i 59 70 77 90 116 138 185 210 213 227 291 327 388 413 422 441 464 500 544 580 597 671 798 804 816 839 866 886 984 1003 1044 1079 1165 1256 1304 1348 1388 1707 1751 1782 3041 3097 3141 3154", "structure_Å": "Ir1 0.00 0.00 1.99; C2 2.11 -0.22 2.77; H3 2.88 0.54 2.62; C4 1.98 -1.44 1.99; H5 3.04 -2.17 1.65; C6 0.86 -2.13 2.59; H7 0.47 -3.09 2.25; C8 0.37 -1.39 3.72; H9 -0.43 -1.71 4.39; C10 1.17 -0.22 3.87; H11 1.10 0.53 4.65; C12 0.04 2.04 1.87; O13 0.04 2.88 2.71; C14 -2.06 0.18 2.04; O15 -2.83 0.28 2.93; Al(s) 0.39 -1.05 -0.22; Ir(s) -2.05 -0.02 0.01; Ir(s) 0.32 1.73 -0.09; Ir(s) 2.82 -1.86 -0.04"}}, "notes": ["Whatever has over nine atoms other than H is in a wider cell than the rest. Each energy is taken against its own cell's clean slab."], "doubts": ["Some of these results are doubtful; see the notes after them."], "notes_on_the_results": {"doubts": ["Ir(cyclo[CCHCHCHCH])(CO)2* has a ring that lies on the slab, and holds its Ir by only one carbon, so it's well on the way to splitting."]}, "run_times": ["a search for a fragment's poses with the learned potential PET-MAD (127 atoms): 1,507 s on 16 vCPUs (AMD EPYC).", "a search for a step's saddles with the learned potential PET-MAD (127 atoms): 523 s on 16 vCPUs (AMD EPYC).", "rev-vdW-DF2 search for a saddle and its ends in our DFT code, with the learned potential PET-MAD choosing the steps, 2 runs (127 atoms): 2,039 to 3,770 s each on 16 vCPUs (Intel Xeon).", "rev-vdW-DF2 relaxation of a slab in our DFT code (112 atoms): 81 s on 16 vCPUs (AMD EPYC).", "rev-vdW-DF2 single point on a slab in our DFT code, with a search for lower electronic states, 3 runs (112 to 127 atoms): 57 to 543 s each on 16 vCPUs (AMD EPYC, Intel Xeon).", "r²SCAN+rVV10 single point on a slab in our DFT code, with a search for lower electronic states, 2 runs (112 to 127 atoms): 245 to 414 s each on 16 vCPUs (AMD EPYC).", "optB88-vdW single point on a slab in our DFT code, with a search for lower electronic states, 2 runs (112 to 127 atoms): 75 to 79 s each on 16 vCPUs (AMD EPYC).", "RPBE single point on a slab in our DFT code, with a search for lower electronic states, 2 runs (112 to 127 atoms): 44 to 50 s each on 16 vCPUs (AMD EPYC).", "searches for saddles and their ends with a learned potential, and not DFT (127 atoms): 24 s on one shared H100.", "rev-vdW-DF2 force constants of an adsorbate by finite differences in our DFT code, 3 runs (127 atoms): 880 to 1,371 s each on 16 vCPUs (AMD EPYC, Intel Xeon)."]}